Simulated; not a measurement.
{"formula": "ScVPd6", "space_group": "P4/mmm", "property": "altermagnetism and spin splitting", "method": {"name": "r²SCAN", "program": "dft", "known_error": "Its classing of a given order agreed with a second analysis for all 137 antiferromagnets in our tests, so it is as sure as the calculated order and structure."}, "notes": ["In the calculated order, spins are opposed in all of the V–V pairs at 3.91 Å and in none at 5.53 Å. The real crystal's pattern can be another.", "The remaining notes are on the crystal's structure and ground state.", "r²SCAN can give a metal moments that are too large, or that the real one lacks, and can choose the wrong order."], "structure": {"cell": {"a": 3.913, "c": 7.888}, "sites": [["Sc", "1a", 0, 0, 0], ["V", "1b", 0, 0, 0.5], ["Pd", "1c", 0.5, 0.5, 0], ["Pd", "1d", 0.5, 0.5, 0.5], ["Pd", "4i", 0, 0.5, 0.2585]], "relaxed_in": "r²SCAN", "starting_structure": "a calculated one from the Alexandria database"}, "values": {"is_altermagnet": false, "largest_spin_moment_within_a_sphere_μB": 1.64}, "ground_state": {"method": "r²SCAN", "program": "dft", "energy_above_hull_meV_per_atom": 0, "magnetic_order": "antiferromagnetic"}, "notes_on_the_results": {"notes": ["It isn't an altermagnet, since a translation takes one spin's atoms to the other's, which makes the two spins' bands the same at every k-point. None of the orders that were searched is one."]}}